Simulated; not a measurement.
{"material": "amorphous SiO₂/largely crystalline HfO₂ with an oxide layer of 75% Lu and 25% Al", "family": "dipole layers between amorphous silica and largely crystalline hafnia", "design": {"dopant": "Al", "codopant": "Lu", "share": 75}, "added_cations_1e14_per_cm2": {"Al": 1.81, "Lu": 5.44}, "method": "Learned potentials made this structure. NEP89 quenched the two films, and PET-MAD relaxed them, and then, with every mass set to 25 u, melted the middle of the stack at 5000 K, held it at 3200 K for 4.5 ps, cooled it to 1400 K in 9 ps and then to 100 K, and relaxed it. r²SCAN at 500 eV (PAW, Γ point, dipole correction) then relaxed it for up to 12 steps, towards 0.12 eV/Å. Atoms tagged 0 stayed where the potentials put them, and those tagged 2 moved as one body. The undoped stacks' and crystalline oxides' values were calculated beforehand in the DFT code, with the same PAW files. A threshold shift is the vacuum step of a blank, which is the same stack with a layer of HfO₂, less this stack's.", "check_against_measurements": "This method missed its check: for six elements, differences between mean shifts were 0.32 V off, where 0.25 was allowed and predicting no change gives 0.44. That supports a large change's direction, and not its size. The other quantities are unchecked. Measured with Al alone, in other stacks: +40 mV for each 10¹⁴/cm² (Suarez-Segovia et al., IEEE Electron Device Letters), and +0.12 V for 0.56 nm of its oxide (Zheng et al., IEEE Transactions on Electron Devices, 2022). No measured shift was compared for Lu.", "limits": "There is no silicon channel, gate metal or fixed charge, and the layer was put at the interface by hand. The potentials have no explicit long-range electrostatics. PET-MAD's energies favour large dipoles more than r²SCAN's do, so it probably exaggerates differences between layers. The slab's free faces can set its gap. The melt's height is fixed by an assumed volume for each oxide, which the added thickness mostly repeats.", "note": "This is one small glass. Its step scatters from glass to glass by 0.6 to 1.2 V, depending on the layer, so only the mean of many is a prediction. A state's shares are as the DFT code divides it among the atoms, and another division would give other shares.", "zero_of_the_shifts": "The blank only adds HfO₂ to HfO₂, which should shift nothing, yet its vacuum step lies 0.26 ± 0.05 V from that of the stack with no layer, for an unknown cause. So the zero of these shifts is unsure by about that much, and those from the blank were mostly more negative than the measured ones. This layer's mean shift is negative from the blank and positive from the stack with no layer, so the calculation doesn't show which way it moves a threshold.", "threshold_shift_of_all_cells_V": {"mean": -0.116, "standard_error": 0.075, "cells": 128, "mean_from_the_stack_with_no_layer": 0.149}, "r2SCAN": {"vacuum_step_hafnia_less_silica_eV": 0.204, "slab_gap_eV": 4.468, "highest_filled_state_shares": {"Si": 0.0, "O": 0.94, "Hf": 0.05, "Lu": 0.01, "Al": 0.0}, "lowest_empty_state_shares": {"Si": 0.06, "O": 0.58, "Hf": 0.22, "Lu": 0.11, "Al": 0.03}, "threshold_shift_V": -0.6, "largest_force_left_eV_per_angstrom": 0.08, "dopants": {"Al": {"effective_coordination_number": 3.92, "oxygen_bond_angstrom": 1.784, "share_of_its_oxygens_on_Si": 0.57, "share_of_its_oxygens_on_Hf": 0.43}, "Lu": {"effective_coordination_number": 5.64, "oxygen_bond_angstrom": 2.221, "share_of_its_oxygens_on_Si": 0.5, "share_of_its_oxygens_on_Hf": 0.46}}, "Si_O_Si_bridges": 39, "oxygens_on_one_Si": 18, "O_O_bonds": 0}, "structure_from_the_learned_potentials": {"cell_angstrom": [10.5, 10.5, 30.0], "elements": "Si O O Si Si Si Si O O Si Si O Si O O O O O O Si O O Si O O O O Si O Si O Si O O O O O O Si O O O Si O Si O Si Si O Si O Si Si O O Si O O O O O O O Si O Si O O O O O O O O O O Hf O O O O O O Hf Hf O Hf Hf Hf Hf O Hf O O Hf Hf Hf O O O O O O Hf Hf O O O O O O O Hf O O Hf O O O O O Hf O Hf O O O O O O O Hf O Hf O Hf Hf O O O Hf O Hf Hf O Lu O O O Al Al Lu O O Lu O O O O Lu Lu Lu O O", "tags": "11100111110010101000110110011010100010101011100001110010100110110111010111121121121111111211121121112122112111212211122121112212122112112111221111111111111111111111", "positions_angstrom": [[1.514, 2.492, 14.199], [4.196, 4.976, 10.561], [7.225, 7.3, 12.607], [3.596, 3.694, 6.678], [5.059, 10.08, 8.498], [8.778, 3.265, 11.984], [0.296, 6.822, 11.856], [0.541, 8.058, 10.817], [8.307, 1.794, 12.498], [1.715, 0.27, 16.142], [6.963, 6.134, 8.266], [6.933, 4.547, 8.556], [10.097, 9.398, 10.95], [4.485, 0.013, 5.288], [8.472, 9.276, 14.305], [4.47, 0.942, 7.802], [1.837, 1.737, 12.772], [0.477, 1.61, 7.945], [4.698, 9.013, 7.35], [1.615, 8.083, 7.137], [5.785, 5.232, 12.537], [10.14, 5.622, 9.393], [4.222, 6.594, 6.631], [10.435, 2.55, 14.48], [7.794, 3.757, 10.808], [10.227, 4.294, 7.287], [6.672, 10.283, 8.665], [4.662, 9.294, 11.464], [3.843, 5.1, 15.794], [5.058, 1.201, 6.285], [0.528, 7.078, 13.426], [3.952, 9.093, 5.887], [10.113, 10.482, 9.767], [4.401, 7.62, 5.35], [2.312, 8.982, 5.928], [0.42, 6.954, 7.065], [6.044, 9.736, 12.225], [8.428, 6.353, 7.563], [4.233, 3.48, 9.824], [5.656, 6.439, 7.374], [4.556, 7.641, 11.54], [4.059, 3.789, 8.226], [3.272, 1.486, 12.041], [3.311, 2.375, 10.647], [7.134, 3.242, 9.447], [4.502, 2.638, 5.834], [7.608, 0.792, 7.766], [0.862, 3.185, 7.762], [8.03, 2.126, 8.637], [7.99, 7.34, 11.076], [2.255, 1.56, 15.327], [0.481, 4.543, 10.308], [9.959, 5.845, 7.804], [2.048, 3.235, 6.662], [8.533, 8.836, 10.911], [10.395, 0.1, 8.199], [7.085, 6.869, 9.794], [1.39, 3.783, 9.189], [3.802, 5.15, 6.03], [4.524, 9.585, 9.889], [4.453, 2.1, 12.992], [8.996, 0.065, 7.337], [10.224, 3.431, 11.231], [4.497, 6.012, 11.815], [0.916, 9.347, 7.938], [3.757, 4.851, 17.38], [5.675, 2.711, 9.9], [3.518, 10.353, 11.999], [6.688, 1.162, 6.45], [1.204, 5.543, 11.368], [2.917, 7.122, 7.546], [8.561, 4.312, 13.226], [3.729, 0.231, 20.615], [9.355, 2.289, 19.95], [7.366, 6.51, 18.683], [6.796, 0.31, 24.712], [6.561, 6.483, 16.711], [5.996, 9.643, 14.811], [8.726, 6.086, 23.072], [1.651, 3.351, 19.994], [0.421, 10.093, 15.444], [9.99, 4.046, 22.331], [7.3, 5.686, 15.059], [7.544, 10.163, 16.185], [8.567, 3.755, 18.737], [9.125, 2.196, 17.487], [4.672, 9.501, 16.81], [6.034, 5.632, 19.937], [0.243, 2.47, 21.395], [5.324, 5.886, 23.582], [6.813, 3.874, 20.028], [5.722, 2.271, 21.625], [4.028, 5.529, 20.275], [3.637, 9.478, 23.54], [5.485, 9.92, 19.85], [10.39, 6.014, 21.6], [7.663, 7.664, 22.366], [3.601, 7.987, 21.239], [7.861, 8.014, 16.518], [6.955, 3.628, 17.33], [6.709, 4.888, 24.556], [2.207, 3.915, 14.19], [0.429, 7.587, 22.836], [5.556, 9.929, 23.522], [3.088, 7.142, 19.55], [9.161, 7.609, 20.883], [7.47, 2.753, 22.622], [6.33, 6.153, 21.827], [4.17, 0.646, 18.193], [1.19, 0.815, 20.304], [2.048, 2.549, 22.457], [9.937, 7.659, 17.985], [2.801, 0.621, 22.284], [6.122, 7.957, 23.692], [3.818, 3.246, 17.764], [8.319, 8.439, 18.893], [5.09, 5.579, 18.006], [6.442, 0.342, 21.905], [4.682, 4.173, 22.559], [9.128, 9.977, 17.441], [3.57, 6.618, 24.084], [2.994, 4.146, 21.478], [6.585, 9.546, 18.1], [10.035, 0.838, 18.64], [8.605, 9.344, 22.983], [9.949, 0.878, 22.427], [4.204, 8.593, 18.666], [8.961, 2.473, 24.661], [9.8, 5.094, 19.743], [1.897, 5.712, 22.049], [4.517, 1.364, 23.108], [2.748, 1.667, 19.261], [9.357, 9.913, 19.951], [8.238, 1.002, 23.542], [6.74, 8.491, 20.542], [10.209, 9.367, 21.783], [8.363, 4.129, 23.757], [6.263, 1.347, 19.637], [1.157, 7.013, 19.853], [4.143, 2.732, 20.386], [2.52, 7.745, 22.84], [1.515, 9.676, 22.588], [5.622, 2.217, 17.935], [0.361, 5.944, 18.104], [9.457, 4.757, 17.177], [9.735, 0.596, 13.818], [9.208, 6.386, 11.58], [1.394, 0.843, 17.681], [8.092, 1.248, 15.109], [6.932, 8.842, 13.505], [7.329, 5.567, 13.326], [9.956, 8.145, 15.793], [3.49, 5.871, 13.048], [5.103, 7.65, 16.239], [6.393, 1.343, 13.669], [0.815, 6.565, 16.149], [2.843, 9.626, 16.16], [5.888, 0.912, 16.462], [2.475, 5.614, 18.034], [8.375, 3.418, 15.55], [2.003, 5.971, 14.546], [4.508, 4.048, 14.02], [6.342, 3.196, 14.569], [0.015, 10.08, 12.283]]}, "structure_after_r2SCAN": {"cell_angstrom": [10.5, 10.5, 30.0], "elements": "Si O O Si Si Si Si O O Si Si O Si O O O O O O Si O O Si O O O O Si O Si O Si O O O O O O Si O O O Si O Si O Si Si O Si O Si Si O O Si O O O O O O O Si O Si O O O O O O O O O O Hf O O O O O O Hf Hf O Hf Hf Hf Hf O Hf O O Hf Hf Hf O O O O O O Hf Hf O O O O O O O Hf O O Hf O O O O O Hf O Hf O O O O O O O Hf O Hf O Hf Hf O O O Hf O Hf Hf O Lu O O O Al Al Lu O O Lu O O O O Lu Lu Lu O O", "tags": "11100111110010101000110110011010100010101011100001110010100110110111010111121121121111111211121121112122112111212211122121112212122112112111221111111111111111111111", "positions_angstrom": [[1.422, 2.554, 14.113], [4.132, 4.959, 10.548], [7.171, 7.323, 12.58], [3.596, 3.694, 6.678], [5.059, 10.08, 8.498], [8.747, 3.288, 11.972], [0.262, 6.838, 11.803], [0.496, 8.055, 10.739], [8.254, 1.814, 12.444], [1.659, 0.354, 16.066], [6.963, 6.134, 8.266], [6.933, 4.547, 8.556], [10.057, 9.39, 10.918], [4.485, 0.013, 5.288], [8.402, 9.3, 14.28], [4.47, 0.942, 7.802], [1.745, 1.743, 12.713], [0.477, 1.61, 7.945], [4.698, 9.013, 7.35], [1.615, 8.083, 7.137], [5.742, 5.25, 12.47], [10.118, 5.609, 9.389], [4.222, 6.594, 6.631], [10.344, 2.585, 14.394], [7.782, 3.793, 10.787], [10.227, 4.294, 7.287], [6.672, 10.283, 8.665], [4.593, 9.304, 11.447], [3.736, 5.095, 15.73], [5.058, 1.201, 6.285], [0.5, 7.12, 13.359], [3.952, 9.093, 5.887], [10.104, 10.5, 9.76], [4.401, 7.62, 5.35], [2.312, 8.982, 5.928], [0.42, 6.954, 7.065], [5.97, 9.74, 12.214], [8.428, 6.353, 7.563], [4.212, 3.463, 9.821], [5.656, 6.439, 7.374], [4.503, 7.652, 11.465], [4.059, 3.789, 8.226], [3.191, 1.475, 12.011], [3.28, 2.342, 10.604], [7.125, 3.242, 9.443], [4.502, 2.638, 5.834], [7.608, 0.792, 7.766], [0.862, 3.185, 7.762], [8.03, 2.126, 8.637], [7.946, 7.357, 11.063], [2.17, 1.676, 15.28], [0.467, 4.539, 10.302], [9.959, 5.845, 7.804], [2.048, 3.235, 6.662], [8.49, 8.846, 10.853], [10.395, 0.1, 8.199], [7.051, 6.871, 9.78], [1.39, 3.783, 9.189], [3.802, 5.15, 6.03], [4.481, 9.627, 9.879], [4.354, 2.1, 12.968], [8.996, 0.065, 7.337], [10.205, 3.439, 11.232], [4.45, 6.032, 11.771], [0.916, 9.347, 7.938], [3.655, 4.853, 17.316], [5.665, 2.71, 9.898], [3.431, 10.342, 11.978], [6.688, 1.162, 6.45], [1.184, 5.559, 11.34], [2.917, 7.122, 7.546], [8.519, 4.338, 13.206], [3.639, 0.245, 20.548], [9.27, 2.297, 19.884], [7.246, 6.522, 18.625], [6.692, 0.312, 24.64], [6.449, 6.517, 16.651], [5.928, 9.658, 14.798], [8.621, 6.089, 23.0], [1.549, 3.359, 19.925], [0.37, 10.168, 15.376], [9.886, 4.048, 22.259], [7.209, 5.72, 15.014], [7.472, 10.218, 16.167], [8.482, 3.753, 18.683], [9.017, 2.174, 17.427], [4.606, 9.535, 16.737], [5.924, 5.628, 19.872], [0.143, 2.474, 21.338], [5.219, 5.889, 23.51], [6.711, 3.878, 19.958], [5.622, 2.278, 21.55], [3.921, 5.534, 20.196], [3.532, 9.48, 23.468], [5.389, 9.935, 19.788], [10.28, 6.015, 21.551], [7.558, 7.667, 22.294], [3.514, 7.971, 21.172], [7.748, 8.046, 16.483], [6.876, 3.631, 17.274], [6.604, 4.89, 24.484], [2.102, 3.98, 14.049], [0.324, 7.59, 22.764], [5.452, 9.931, 23.45], [3.001, 7.164, 19.469], [9.056, 7.614, 20.819], [7.365, 2.755, 22.551], [6.23, 6.151, 21.752], [4.092, 0.669, 18.134], [1.092, 0.824, 20.224], [1.943, 2.552, 22.385], [9.803, 7.631, 17.959], [2.696, 0.624, 22.213], [6.017, 7.959, 23.62], [3.698, 3.256, 17.69], [8.206, 8.438, 18.85], [4.993, 5.571, 17.929], [6.337, 0.344, 21.833], [4.577, 4.176, 22.487], [9.096, 9.962, 17.355], [3.465, 6.62, 24.012], [2.896, 4.152, 21.403], [6.512, 9.592, 18.052], [9.954, 0.838, 18.581], [8.5, 9.346, 22.912], [9.844, 0.88, 22.355], [4.126, 8.614, 18.593], [8.856, 2.476, 24.59], [9.702, 5.108, 19.681], [1.792, 5.715, 21.978], [4.412, 1.366, 23.037], [2.653, 1.675, 19.187], [9.253, 9.929, 19.886], [8.134, 1.004, 23.471], [6.634, 8.496, 20.479], [10.106, 9.37, 21.716], [8.258, 4.131, 23.685], [6.174, 1.358, 19.577], [1.078, 7.053, 19.773], [4.053, 2.749, 20.3], [2.415, 7.748, 22.768], [1.41, 9.679, 22.516], [5.519, 2.254, 17.902], [0.271, 5.95, 18.048], [9.404, 4.728, 17.113], [9.665, 0.602, 13.764], [9.168, 6.409, 11.559], [1.314, 0.877, 17.608], [8.017, 1.28, 15.05], [6.865, 8.856, 13.502], [7.265, 5.573, 13.293], [9.874, 8.228, 15.821], [3.469, 5.934, 13.027], [4.984, 7.663, 16.17], [6.327, 1.373, 13.638], [0.725, 6.628, 16.109], [2.799, 9.725, 16.052], [5.826, 0.962, 16.42], [2.38, 5.622, 17.966], [8.308, 3.435, 15.512], [1.936, 6.031, 14.51], [4.422, 4.072, 13.956], [6.27, 3.244, 14.478], [-0.032, 10.031, 12.271]]}, "run_times": ["melt and quench of 2 cells with the learned potential PET-MAD, 64 runs (164 atoms): 2,341 to 5,345 s each on 4 vCPUs (AMD EPYC, Intel Xeon).", "r²SCAN relaxation, 128 runs (164 atoms): 129 to 1,800 s each on 16 vCPUs (AMD EPYC, Intel Xeon).", "HSE06 single point, 4 runs (164 atoms): 453 to 1,175 s each on 16 vCPUs (AMD EPYC, Intel Xeon)."]}